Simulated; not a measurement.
{"formula": "Mg2SnI6", "space_group": "C2/m", "property": "refractive index and optical absorption", "method": {"name": "r²SCAN+rVV10 by independent particles, moved to HSE06's gap, without excitons, local fields, phonons or spin–orbit coupling", "program": "dft", "known_error": "In our tests on 54 crystals with direct gaps over 1.2 eV, it missed the refractive index measured below the gap by 3% on average, while Abbe numbers were about a quarter too high, and absorption near the edge was often only half the measured."}, "notes": ["Local fields would lower the index and the absorption most for light polarised perpendicular to its layers. In our tests on four layered semiconductors, that index less the one within the layers was 0.2 to 0.6 too high, so a large birefringence may be half the real one, and a small one many times too small or of the wrong sign.", "The onsets share the error of HSE06's gap. In our tests on 31 oxides and halides of Zn, Cd, Ga, In, Ge, Sn or Sb, HSE06's gap was nearly always narrower than the measured one, by 0.55 eV on average.", "Coordinates of k are in the reciprocal axes of the conventional cell.", "The remaining notes are on the crystal's structure and ground state.", "The gap of a halide in r²SCAN+rVV10 is typically 25 to 35% too narrow, by our tests.", "With spin–orbit coupling a gap in r²SCAN+rVV10 is usually too narrow, so it needn't be nearer the real one than the gap without."], "caution": "Some of these results are doubtful; see the notes after them.", "structure": {"cell": {"a": 15.878, "b": 4.24, "c": 10.16, "beta": 104.43}, "sites": [["Mg", "4i", 0.3304, 0, 0.6613], ["Sn", "2a", 0, 0, 0], ["I", "4i", 0.0379, 0, 0.3202], ["I", "4i", 0.3018, 0, 0.3657], ["I", "4i", 0.3489, 0, 0.9558]], "relaxed_in": "r²SCAN+rVV10", "starting_structure": "a calculated one from the Alexandria database"}, "values": {"refractive_index_at_long_wavelengths": 2.27, "electronic_permittivity": 5.17, "refractive_index_at_589_nm": 2.42, "refractive_index_at_589_nm_by_polarisation": {"at 35° from c": 2.36, "along b": 2.43, "at 50° from a": 2.48}, "birefringence_at_long_wavelengths": 0.095, "birefringence_at_589_nm": 0.118, "abbe_number": 10, "onset_of_direct_absorption_at_1_per_μm_eV": 3.2, "onset_above_band_gap_eV": 0.13, "onset_of_direct_absorption_at_10_per_μm_eV": 3.36, "direct_absorption_at_589_nm_per_μm": 0, "efficiency_of_an_ideal_solar_cell_0.5_μm_thick_by_direct_absorption_percent": 2.7}, "ground_state": {"method": "r²SCAN+rVV10", "program": "dft", "energy_above_hull_meV_per_atom": 12, "magnetic_order": "none"}, "notes_on_the_results": {"notes": ["Every transition is moved up by 0.35 eV, which makes the least direct gap 3.18 eV, as in HSE06. The band gap in HSE06 is 3.08 eV, and without phonons nothing is absorbed between the two.", "The transition across r²SCAN+rVV10's least direct gap, at the zone-boundary point k = (1, 0, −0.5), is allowed: its Kane energy 2|p|²/m is 1.68 eV, as a mean over polarisations.", "The polarisations' onsets lie close together: their spread, from where one reaches 1 per μm to where all do, is 0.08 eV.", "Up to 10 eV, the mean ε₂, smoothed by 0.1 eV, has peaks of 4.9 at 3.8 eV, 6.9 at 4.8 eV and 7.6 at 8.1 eV.", "Sunlight (AM1.5G) offers 1.5 mA/cm² above the band gap of 3.08 eV, of which a film 500 nm thick on a mirror, with no reflection at its front, absorbs 1.1 by direct transitions. With only the radiative loss of a perfect absorber with that gap, a film's efficiency would be 2.7%.", "Spin–orbit coupling, which is left out, narrows the least direct gap by 0.24 eV, and may move the onsets by as much."]}, "run_times": {"this_property": ["HSE06 single point with band energies (9 atoms, 36 k-points, bands at 8 k-points): 41 s on 16 vCPUs (Intel Xeon).", "r²SCAN+rVV10 single point with independent-particle optics (9 atoms, 60 k-points, 125 bands, k·p interpolation between the k-points): 80 s on 4 vCPUs (Intel Xeon).", "r²SCAN+rVV10 single point with independent-particle optics (9 atoms, 60 k-points, 1 k-point for the optics, 23 empty bands): 64 s on 4 vCPUs (Intel Xeon).", "Together these used 21 vCPU-minutes."]}}